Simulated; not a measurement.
{"formula": "BeTe", "space_group": "P4_2/mnm", "property": "electric field gradients and quadrupole couplings", "method": {"name": "r²SCAN", "program": "dft", "known_error": "In our tests on 74 crystals, 83 quadrupole couplings of various elements lay typically 10% from the measured ones, and within 25% four times in five, though small ones can be far off."}, "notes": ["The gradients are for atoms at rest. Vzz is the tensor's principal value of largest size. A coupling is the size of eQVzz/h, for the isotope's tabulated quadrupole moment Q (Stone, IAEA, INDC(NDS)-0833, 2021).", "Spin–orbit coupling is left out, which can move the gradients at and beside Te. In our tests it moved some heavy elements' by next to nothing, and Bi's in Bi₂Se₃ by over half.", "The remaining notes are on the crystal's structure and ground state.", "The gap in r²SCAN is typically 20 to 30% too narrow, by our tests.", "With spin–orbit coupling a gap in r²SCAN is usually too narrow, so it needn't be nearer the real one than the gap without."], "values": {"sites": {"Be": {"Vzz_1e21_V_per_m2": -0.07, "asymmetry": 0.79, "Vzz_axis": "along c", "isotope": "9Be", "quadrupole_coupling_size_MHz": 0.09, "highest_NQR_line_MHz": 0.049}, "Te": {"Vzz_1e21_V_per_m2": -5.33, "asymmetry": 0.7}}}, "structure": {"cell": {"a": 6.883, "c": 4.013}, "sites": [["Be", "4f", 0.1694, 0.1694, 0], ["Te", "4g", 0.1902, 0.8098, 0]], "relaxed_in": "r²SCAN", "starting_structure": "a calculated one from the Alexandria database"}, "ground_state": {"method": "r²SCAN", "program": "dft", "energy_above_hull_meV_per_atom": 70, "magnetic_order": "none"}, "notes_on_the_results": {"notes": ["The remaining notes are on the crystal's structure and ground state.", "The crystal lies 70 meV per atom above another structure of this formula, one from the Materials Project in space group F-43m."]}, "run_times": {"this_property": ["r²SCAN single point with electric field gradients (8 atoms, 192 k-points): 6 s on 4 vCPUs (AMD EPYC)."]}}